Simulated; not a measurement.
{"material": "amorphous Si₃₇Ge₂₇Te₃₆", "family": "selector and phase-change alloys", "design": {"base": "Ge", "second": "Si", "second_percent": 37, "third": "Te", "third_percent": 36, "fourth": null, "fourth_percent": 0}, "nominal_atomic_percent": {"Ge": 27.0, "Si": 37.0, "Te": 36.0}, "method": "A learned potential (a NEP) cooled 6 melts of about 100 atoms (starting temperature 1200 K) at 0.7 K/ps, under 0.3 GPa, and another, PET-MAD, annealed them. r²SCAN+rVV10 then relaxed each glass's atoms and volume at 0 K. The melts were cooled under a load, which was chosen to bring six trial glasses near their measured densities. So fast a quench leaves more disorder than a real glass has, and the composition may really crystallise or unmix. The cells were relaxed in r²SCAN+rVV10 at one k-point, without spin, first by VASP and then more tightly by our DFT code, which moved a cell's atoms by up to 0.08 Å. The density, the neighbours, the spectrum and HSE06's levels are our DFT code's, of the cells as it left them. The moduli, the formation energy and any dielectric constant are VASP's, of the cells as VASP had left them. A cell counts as relaxed if no force is over 0.15 eV/Å. A learned potential proposes how the ions follow a strain or a field, and directions in which it slides are pinned. That can leave one cell's modulus a fifth too high. The moduli are Voigt's averages, an upper bound. Neighbours are counted within 0.4 Å of the sum of their covalent radii but not across four-membered rings, and their means are over the atoms. The mean bond length averages each kind of bond's median. The formation energy is from the elements' crystals and molecules, whose runs had their own cutoff and k-meshes, with no correction. The electrons' responses are plain r²SCAN's. The spectrum is our DFT code's, of independent electrons on a 2×2×2 mesh, with the empty bands raised by HSE06's shift. Tauc's line is fitted where α is 100,000 to 400,000 per cm. The index is at 1550 nm, from that spectrum alone. The index leaves out the defects' absorption, below the Tauc gap or under 0.25 eV in r²SCAN. From that cut up to the foot of the range of Tauc's fit, or to 0.2 eV above the cut if that is higher, ε₂ is capped by a curve of Tauc's form, (1 − cut/E)², which is scaled to meet the spectrum there, so that ε₂ falls to zero with no step. That shape is a choice. The index's standard error holds the cut and the cap still. A nearly gapless cell's index can be a fifth from the others'. The gap between a cell's HSE06 levels is left out where its gap at Γ in r²SCAN+rVV10 is under 0.25 eV, as such a cell may have a lower state with spin. In plain r²SCAN the mean gap of the cells whose HSE06 gaps are given is 0.46 eV at Γ, but 0.34 eV on the spectrum's mesh, so a gap at Γ can overstate a cell's band gap.", "check_against_measurements": {"summary": "Against measurements on chalcogenide films and glasses, this method's mean error, and its root-mean-square error in a change, were: density 3% low and 4% (32 cases, and 1 with no value); Young's modulus 14% low and 20% (32 cases); index 7% high and 11% (18 cases); dielectric constant κ 4% high and 24% (8 cases, and 2 with no value); Tauc gap 22% low and 29% (27 cases). Over amorphous materials of all sorts, they were 1% high and 2% for 50 bond lengths, and 1% high and 13% for 53 coordination numbers. Between like materials the Tauc gap did no better than predicting no change. There were too few cases to judge dielectric constant κ. No formation energy or thermal conductivity was compared. The check didn't have the cap on the spectrum, or our DFT code's relaxation, spectra and levels, so the errors with those are untested.", "properties": {"density": {"bar": "met", "least_change_taken_as_resolved": "10%"}, "Young's modulus": {"bar": "missed, with an error in a change of 20%, against a bar of 13% and 44% for predicting no change", "least_change_taken_as_resolved": "22%"}, "refractive index": {"bar": "missed, with an error in a change of 11%, against a bar of 3.5% and 22% for predicting no change", "least_change_taken_as_resolved": "13%"}, "mean bond length": {"bar": "missed, with an error in a change of 2.7% among films, against a bar of 2% and 22% for predicting no change", "least_change_taken_as_resolved": "4%"}, "mean coordination number": {"bar": "missed, with an error in a change of 13% (15% among films), against a bar of 10% and 69% for predicting no change", "least_change_taken_as_resolved": "17%"}}, "failed": {"Tauc gap, between like materials": "an error in a change of 29%, against a bar of 9% and 24% for predicting no change"}}, "density_g_per_cm3": {"mean": 4.499, "standard_error": 0.024, "cells": 6}, "youngs_modulus_gpa": null, "refractive_index": {"mean": 3.86, "standard_error": 0.039, "cells": 6}, "static_dielectric_constant": null, "tauc_gap_ev": {"mean": 0.778, "standard_error": 0.029, "cells": 6}, "mean_coordination": {"mean": 3.28, "standard_error": 0.009, "cells": 6}, "mean_bond_length_angstrom": {"mean": 2.502, "standard_error": 0.005, "cells": 6}, "formation_energy_ev_per_atom": {"mean": 0.103, "standard_error": 0.002, "cells": 6}, "reuss_lower_bound_on_youngs_modulus_gpa": null, "neighbours": {"Ge": {"Ge": {"number": 0.938, "median_distance_angstrom": 2.508}, "Si": {"number": 1.494, "median_distance_angstrom": 2.414}, "Te": {"number": 1.327, "median_distance_angstrom": 2.678}}, "Si": {"Ge": {"number": 1.09, "median_distance_angstrom": 2.414}, "Si": {"number": 1.793, "median_distance_angstrom": 2.361}, "Te": {"number": 1.113, "median_distance_angstrom": 2.538}}, "Te": {"Ge": {"number": 0.995, "median_distance_angstrom": 2.678}, "Si": {"number": 1.144, "median_distance_angstrom": 2.538}, "Te": {"number": 0.046, "median_distance_angstrom": 2.887}}}, "spectrum": {"note": "Near and below the gap it includes the defect states that so fast a quench leaves. There one cell's transition can dominate, and so coarse a mesh can exaggerate it.", "photon_energy_ev": [0.3, 0.8, 1.3, 1.8, 2.3, 2.8, 3.3, 3.8], "epsilon_2": [0.0, 2.625, 4.805, 7.761, 10.308, 12.243, 14.324, 15.478]}, "each_cells_hse06_gap_between_levels_at_gamma_ev": [0.902, null, 0.53, 0.737, 0.851, 0.596], "hse06_shift_of_the_spectrum_ev": 0.31, "each_cells_refractive_index": [3.788, 3.887, 3.75, 4.015, 3.889, 3.824], "notes_on_the_results": {"why_null": "Values of youngs_modulus_gpa, reuss_lower_bound_on_youngs_modulus_gpa and static_dielectric_constant that aren't known to be sound are left out.", "remarks": ["Cell 2 gave no response to a field. As VASP had left it, its gap in r²SCAN is under 0.25 eV, which is too narrow for a finite field.", "Cell 3 gave no response to a field. As VASP had left it, its gap in r²SCAN is under 0.25 eV, which is too narrow for a finite field.", "HSE06's highest filled and lowest empty levels at Γ may be a defect's.", "HSE06's shift is how much further apart it puts the six levels on each side of the gap, on average, than r²SCAN does.", "Tauc's line is fitted to the cells' mean r²SCAN spectrum of independent electrons, raised by HSE06's shift, where α is 100,000 to 400,000 cm⁻¹.", "The cells that have a spectrum have a mean density of 4.499 g/cm³.", "These cells' mean spectrum absorbs at the index's wavelength (α is about 30,000 cm⁻¹, before any cap), so that figure is the real part.", "The index depends on the place and the shape of its cut. With a linear ramp from 0.2 eV below the cut to 0.2 eV above it, in place of the cap, it would be 4.004."]}, "run_times": ["melt and quench on a learned NEP in LAMMPS, and an anneal on PET-MAD-S 1.6, 6 runs (100 atoms): 1,222 to 1,264 s each on 4 vCPUs (AMD EPYC).", "r²SCAN+rVV10 relaxation in our DFT code, 6 runs (100 atoms): 67 to 128 s each on 8 vCPUs (Intel Xeon).", "r²SCAN optical spectrum and HSE06 levels in our DFT code, 6 runs (100 atoms): 74 to 204 s each on 16 vCPUs (AMD EPYC, Intel Xeon)."]}